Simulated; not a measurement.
{"formula": "Sr6Ag5Zn", "space_group": "Cmmm", "property": "electric field gradients and quadrupole couplings", "method": {"name": "r²SCAN", "program": "dft", "known_error": "In our tests on 74 crystals, 83 quadrupole couplings of various elements lay typically 10% from the measured ones, and within 25% four times in five, though small ones can be far off."}, "caution": "Some of these results are doubtful; see the notes after them.", "structure": {"cell": {"a": 5.523, "b": 16.572, "c": 7.748}, "sites": [["Sr", "4k", 0, 0, 0.2513], ["Sr", "8n", 0, 0.334, 0.2517], ["Ag", "2b", 0.5, 0, 0], ["Ag", "4i", 0, 0.1679, 0], ["Ag", "4j", 0, 0.1655, 0.5], ["Zn", "2c", 0.5, 0, 0.5]], "relaxed_in": "r²SCAN", "starting_structure": "a calculated one from the Alexandria database"}, "values": {"sites": null}, "ground_state": {"method": "r²SCAN", "program": "dft", "energy_above_hull_meV_per_atom": 60, "magnetic_order": "none"}, "notes_on_the_results": {"notes": ["The gradients are for atoms at rest. Vzz is the tensor's principal value of largest size, in 10²¹ V/m², and η its asymmetry. C_Q is the size of eQVzz/h, for ⁶⁷Zn, which has spin 5/2 and Q = +122 mb (Stone, IAEA, INDC(NDS)-0833, 2021). A site's number counts its element's sites in the structure's order. None is given as a value, since a gradient at Zn didn't settle.", "The gradient at Zn didn't settle, since its Vzz of about +0.68 changes by 0.26 on a coarser mesh of k-points.", "Vzz at other sites: Sr1 −0.49, Sr2 −0.32 (with η = 0.87, so of unsure sign), Ag1 −2.50, Ag2 +0.27, Ag3 +1.52. Vzz at Sr and Ag2 is unsure, since it changes much with the k-points.", "At another element's site that isn't called unsure, a coarser mesh of k-points may change the gradient by up to a quarter, or by 0.04 × 10²¹ V/m² where it is small."]}, "run_times": {"this_property": ["r²SCAN single point with electric field gradients, 2 runs (12 atoms): 14 s (270 k-points) and 20 s (540 k-points) on 16 vCPUs (AMD EPYC)."]}}